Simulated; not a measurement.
{"formula": "SrAu2Al2", "space_group": "P4/nmm", "property": "phonon-limited electrical resistivity", "method": {"name": "Harmonic phonons and their coupling to the electrons by linear response in r²SCAN, without spin–orbit coupling, and then the Boltzmann equation, whose result our own script scales to the converged plasma energy", "program": "dft", "known_error": "In our tests it gave 0.35 to 1.6 times the measured resistivities of 37 compounds, and typically 0.85 times."}, "notes": ["The mesh of phonons stands for a supercell 13 Å wide. The electrons' smearing of 0.4 eV, with which the phonons were calculated, can hide a weak charge-density wave. For the sums over the Fermi surface, the phonons and their coupling were interpolated onto a much denser mesh.", "The resistivity that is given without an axis is the inverse of the conductivity's mean over directions, the mean free path is a mean too, and the plasma energy a root mean square.", "Spin–orbit coupling is left out, which may matter with Au.", "In our tests on 20 superconductors, λ in r²SCAN was typically 1.5 times the value inferred from experiment.", "The remaining notes are on the crystal's structure and ground state.", "A real form can lie above another if it is made at high pressure or temperature. DFT can also misrank two forms, as r²SCAN puts rutile above anatase, and hcp Co above bcc."], "caution": "The crystal's structure or ground state is in some doubt; see the notes after the results.", "structure": {"origin_choice": 2, "cell": {"a": 4.486, "c": 10.556}, "sites": [["Sr", "2c", 0.25, 0.25, 0.2491], ["Au", "2a", 0.75, 0.25, 0], ["Au", "2c", 0.25, 0.25, 0.6295], ["Al", "2b", 0.75, 0.25, 0.5], ["Al", "2c", 0.25, 0.25, 0.8753]], "relaxed_in": "r²SCAN", "starting_structure": "a calculated one from the Materials Project"}, "values": {"resistivity_300K_microohm_cm": 24, "resistivity_by_axis_300K_microohm_cm": {"a": 19, "c": 48}, "resistivity_rise_300K_percent_per_K": 0.35, "resistivity_77K_microohm_cm": 4.7, "resistivity_of_8nm_wire_along_best_of_three_axes_300K_microohm_cm": 32, "current_weighted_mean_free_path_300K_nm": 6.1, "drude_lifetime_300K_fs": 8.1, "electronic_thermal_conductivity_by_wiedemann_franz_300K_W_per_m_K": 30, "plasma_energy_eV": 5.0, "plasma_energy_by_axis_eV": {"a": 5.6, "c": 3.5}, "root_mean_square_fermi_speed_1e6_m_per_s": 0.69, "states_of_both_spins_at_fermi_level_per_eV_per_atom": 0.43, "electron_phonon_coupling_lambda": 0.51, "transport_electron_phonon_coupling": 0.53, "phonon_energy_below_which_half_of_the_transport_coupling_lies_meV": 8.1, "phonon_energy_below_which_half_of_the_resistivity_at_77K_lies_meV": 6.5}, "ground_state": {"method": "r²SCAN", "program": "dft", "energy_above_hull_meV_per_atom": 8, "magnetic_order": "none"}, "notes_on_the_results": {"notes": ["In μΩ cm, the resistivity is 1207 times the transport coupling, λ_tr, over the square of the plasma energy in eV, times 0.97 for how fully 300 K excites the phonons, and times 0.99 for the rest: the current favours the states that scatter least, and the bands change within kT of the Fermi level. The rise with temperature and the value at 77 K are by Ziman's formula, which at 77 K lay 10 to 80% above the full Boltzmann equation in our tests.", "The wire is a square one along a, the best of three directions at right angles, whose walls scatter every electron diffusely. Wires in other directions may differ: in our two tests on cubic metals, they gave up to 7% more in NiAl, and about twice as much in ReO₃.", "The mean free path isn't scaled to the converged plasma energy, and its convergence with the mesh for the Fermi surface wasn't checked. With an eighth of the points on the mesh for the Fermi surface, the resistivity comes out 1% lower, and the wire's differs by under 1%. The full mesh's density of states is within 3% of the converged one. The phonons' own mesh wasn't refined. At q = (0, 0, 0.5), q = (0.5, 0, 0.5) and q = (0.5, 0.5, 0.5) in the reciprocal axes of the cell that is given, where a distortion would double the primitive cell, the phonons are merely interpolated, so an instability there could be missed.", "The remaining notes are on the crystal's structure and ground state.", "The crystal lies 8 meV per atom above another structure of this formula, one from OQMD in space group I4/mmm."]}, "run_times": {"this_property": ["r²SCAN single point, 2 runs (10 atoms): 6 s (75 k-points) and 15 s (432 k-points) on 4 vCPUs (AMD EPYC).", "r²SCAN relaxation (10 atoms, 196 k-points, 4 steps): 11 s on 16 vCPUs (AMD EPYC).", "r²SCAN DFPT electron–phonon coupling with its ground state, Boltzmann resistivity and Eliashberg equations (10 atoms, 216 k-points, 8-point q-mesh, 4,096-point fine k- and q-mesh): 23 min on 60 vCPUs (Intel Xeon).", "Together these used 23 vCPU-hours."]}}